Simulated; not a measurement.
{"formula": "MgGa2Se2S2", "space_group": "R-3m", "property": "point defect", "of": {"defect": "F on S's site"}, "method": {"name": "HSE06 supercell at one k-point, with the atoms held where r²SCAN+rVV10 left them after a search in PBEsol, and corrected for its size", "program": "VASP 6.6.1, with our DFT code for the band gap and the permittivities, and pydefect 0.10.1 for the correction"}, "notes": ["Charges from +1 to −1 were calculated, in a supercell of 49 atoms whose images lie 10.1 Å apart. There, at one mean-value k-point, away from Γ, VASP relaxed eleven defect structures with PBEsol, and then, with r²SCAN+rVV10, the best at each charge that the defect held. A relaxation stops, often at its first step in the second functional, once it is predicted to gain under 4 meV more in the first or 8 meV in the second, and that gain is counted. One that runs out of steps may have up to 50 meV left. The size correction (after Kumagai and Oba) uses a static permittivity of 6.6 to 10.4 by axis.", "Only the nearest neighbours are listed, so longer bonds may be left out.", "The remaining notes are on the crystal's structure and ground state.", "The gap in r²SCAN+rVV10 is typically 20 to 30% too narrow, by our tests."], "caution": "Some of these results are doubtful; see the notes after them.", "structure": {"cell": {"a": 3.806, "c": 37.604}, "sites": [["Mg", "3a", 0, 0, 0], ["Ga", "6c", 0, 0, 0.2401], ["Se", "6c", 0, 0, 0.1227], ["S", "6c", 0, 0, 0.2982]], "relaxed_in": "r²SCAN+rVV10", "starting_structure": "a calculated one, made by putting other elements into a structure from the Materials Project or the Crystallography Open Database and relaxing it with the learned potential PET-OMat"}, "values": {"host_band_gap_eV": 2.38, "stable_charges": null, "transition_levels": [{"charges": "+1/-1", "above_valence_band_eV": null, "below_conduction_band_eV": null}]}, "ground_state": {"method": "r²SCAN+rVV10", "program": "our DFT code", "energy_above_hull_meV_per_atom": 0, "magnetic_order": "none"}, "notes_on_the_results": {"notes": ["VASP then ran HSE06 on four of the defect's structures and on the perfect cell, with the atoms held. Those are the states that were stable in r²SCAN or might become so, and the hybrid hasn't tested any other charge. The valence-band top is the perfect cell's highest level, moved by r²SCAN's step from its k-point to the true top, and the gap of 2.4 eV is HSE06's by our DFT code.", "As the Fermi level rises through the gap, the defect's charge seems to go from +1 to −1. (+1/−1) isn't settled: at a charge of 0, the study in r²SCAN, with self-interaction taken out, traps its electron, and the hybrid binds it less than that study does, and by under 0.6 eV if at all, on a structure from that study. Whatever that state's energy, the charges +1 and −1 cross 1.84 eV above the valence-band top and 0.54 eV below the conduction-band bottom, so the donor level is at least that deep. The charge of −1 may not be stable at all, since the state at a charge of 0 may lie lower.", "Counting from the valence-band top, the study from r²SCAN+rVV10's energies, in the same gap, has (+1/0) at 1.52 eV; (0/−1) unsettled at 1.89 eV. That study's energy at a charge of 0 isn't plain r²SCAN's, whose self-interaction tends to spread a carrier. The trapped electron's energy is taken from its orbital, as calculated in the same structure without that carrier. Not all of that study's levels are settled.", "At a charge of +1, it has 1 Ga at 1.86 Å and 1 Mg at 2.68 Å, where S had 1 Ga at 2.18 Å and 3 Mg at 2.56 Å (of which 2 Mg are now 2.84 to 2.91 Å away), and lies 0.3 Å off the site. At a charge of −1, it has 3 Mg at 2.09 Å, where S had 1 Ga at 2.18 Å and 3 Mg at 2.56 Å (of which 1 Ga is now 2.67 Å away), and lies 0.9 Å off the site.", "With self-interaction taken out, the study in r²SCAN traps an electron 0.86 eV from the conduction-band bottom, at a charge of 0. Methods can differ by half an eV or more on such a carrier, even on one structure.", "These further numbers aren't settled. A state at a charge of 0 isn't counted, since a carrier is bound less than in r²SCAN with its self-interaction taken out. If it is counted, then by HSE06's own states, at +1, 0 and −1, the metastable (+1/0) lies 0.43 eV below the conduction-band bottom."], "on_the_method": {"known_error": "Twenty donors' levels were 0.13 eV from measured ones on average, but the eight deeper than 0.1 eV were 0.3 off and the worst 1.2."}}, "run_times": {"this_property": ["Our DFT code, r²SCAN single point, 2 runs (7 atoms): 6 s (100 k-points) and 8 s (256 k-points) on 4 vCPUs (AMD EPYC).", "Our DFT code, r²SCAN single point with band energies, 2 runs (7 atoms, 100 k-points): 6 s (bands at 3 k-points) and 10 s (bands at 59 k-points) on 4 vCPUs (AMD EPYC).", "Our DFT code, HSE06 single point with band energies (7 atoms, 100 k-points, bands at 2 k-points): 6.7 min on 16 vCPUs (AMD EPYC).", "Our DFT code, r²SCAN single point with band energies (7 atoms, 128 k-points, bands at 4 k-points): 10 s on 4 vCPUs (Intel Xeon).", "Our DFT code, r²SCAN DFPT Γ-point phonons, permittivity and Born charges with their ground state (7 atoms, 98 k-points, further k-points of its own for the field's response): 14 s on 16 vCPUs (AMD EPYC).", "pydefect, finite-size charge corrections, 15 runs: 2 s each on 4 vCPUs (AMD EPYC), summing to 30 s.", "Its runs, timed or not, include those on the perfect crystal, and the semilocal search for the defect's structures."]}}